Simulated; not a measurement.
{"formula": "V3(P2O7)2", "space_group": "P-1", "property": "magnetic ground state among collinear orders", "method": {"name": "r²SCAN+U+rVV10 (U = 1 eV on V)", "program": "dft", "known_error": "On oxides and halides with a U in our tests, it told rightly whether a magnet has a net moment or is an antiferromagnet in 158 of 184, missed measured ordered moments by 0.3 μB on average, and gave an order to 10 of 11 that really have none. Its competing phases and elements may have used any of our builds. Put on one zero, their energies agreed within 0.13 meV per atom in nine of ten, but about one magnetic run in fifty ended in another state."}, "notes": ["The moments are spins alone, and a site's is that within a sphere whose radius is about 0.4 of its atom's shortest bond.", "A label such as V1 counts that element's sites, in the structure's order.", "In our tests on oxides, the gap in r²SCAN with a U missed measured ones by 0.5 eV on average, and was about as often too wide as too narrow."], "caution": "Some of these results are doubtful; see the notes after them.", "structure": {"cell": {"a": 5.168, "b": 6.482, "c": 14.942, "alpha": 83.96, "beta": 79.67, "gamma": 73.89}, "sites": [["V", "2i", -0.047, 0.1833, 0.335], ["V", "2i", 0.1474, 0.799, 0.0866], ["V", "2i", 0.2836, 0.4319, 0.818], ["P", "2i", 0.1089, 0.6557, 0.3044], ["P", "2i", 0.2684, 0.2962, 0.0395], ["P", "2i", 0.4264, 0.8973, 0.8121], ["P", "2i", 0.3347, 0.3203, 0.4475], ["O", "2i", 0.0783, 0.4841, 0.7161], ["O", "2i", -0.0434, 0.8745, 0.3318], ["O", "2i", 0.0845, 0.4886, 0.092], ["O", "2i", 0.1176, 0.1285, 0.0359], ["O", "2i", 0.2418, 0.1228, 0.8321], ["O", "2i", 0.2678, 0.7567, 0.7818], ["O", "2i", 0.3677, 0.7946, 0.5842], ["O", "2i", 0.1671, 0.1784, 0.4225], ["O", "2i", 0.2622, 0.3991, 0.5391], ["O", "2i", 0.2987, 0.1106, 0.2394], ["O", "2i", 0.311, 0.6706, 0.2123], ["O", "2i", 0.2997, 0.5248, 0.3695], ["O", "2i", 0.4115, 0.3615, 0.9464], ["O", "2i", 0.4697, 0.7978, 0.9134]], "relaxed_in": "r²SCAN+U+rVV10 (U = 1 eV on V)", "starting_structure": "a calculated one from the Materials Project"}, "values": {"magnetic_order": "antiferromagnetic", "kind_of_order_is_decided_in_this_method": false, "net_moment_μB_per_formula_unit": 0.0, "site_moments_μB": {"V1": [1.4, -1.4], "V2": [2.27, -2.27], "V3": [1.63, -1.63], "O1": [0.03, -0.03]}, "list_of_orders": [{"order": "spins opposed in all of the V2–V3 pairs at 3.12 Å, none at 3.36 Å and none of the V1–V1 pairs at 5.29 Å", "energy_meV_per_magnetic_atom": -3.6}, {"order": "spins opposed in all of the V2–V3 pairs at 3.12 Å, none at 3.36 Å and all of the V1–V1 pairs at 5.29 Å", "energy_meV_per_magnetic_atom": -3.5}, {"order": "spins opposed in all of the V2–V3 pairs at 3.12 Å and all at 3.36 Å", "energy_meV_per_magnetic_atom": -1.1}, {"order": "the ground state's order (spins opposed in all of the V2–V3 pairs at 3.12 Å and all at 3.36 Å)", "energy_meV_per_magnetic_atom": -1.0}, {"order": "parallel spins", "energy_meV_per_magnetic_atom": 0}]}, "ground_state": {"method": "r²SCAN+U+rVV10", "program": "dft", "energy_above_hull_meV_per_atom": 94}, "notes_on_the_results": {"notes": ["By their coarse meshes of k-points, the list's energies can be several meV off.", "The crystal's relaxation moved far from the starting structure.", "Another structure of this formula, one built by analogy with a form of Mn₃P₄O₁₄, in space group P-1 too but with its atoms arranged differently, lies 5 meV per atom below the crystal.", "The magnetic order is undecided, since the lowest states are too close to rank with confidence. One of them has a net moment of 1.0 μB per formula unit, and the values are for another. Spins are opposed in all of the V2–V3 pairs at 3.08 Å and in none of the V1–V3 pairs at 3.32 Å.", "This is the lowest state found from 52 collinear starts. The list's distances and energies, per V, are from rougher runs with fewer k-points, on the structure relaxed from parallel spins. With the two compared states relaxed and with the full k-points, this state lies 4.4 meV per V below parallel spins. The order that is lowest in the list has no final run to set against this one, so the pattern of the opposed spins is in doubt. The list leaves out further states, from −0.6 up.", "The electrons with a U may settle in several states, and this is the lowest that a search found in this cell."]}}